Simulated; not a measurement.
{"formula": "ScZrCuZn", "space_group": "F-43m", "property": "optical response and colour of a metal", "method": {"name": "r²SCAN", "program": "dft", "known_error": "In our tests on 21 metals, its reflectance near 633 nm missed the measured one by 4 percentage points in the median, but by 19 to 28 in copper, TiN and AuAl₂, and in an earlier test by 38 in VN."}, "notes": ["The spectrum is that of independent particles, without local fields or spin–orbit coupling. The free electrons' damping isn't calculated, but taken as 0.1 eV. The transitions between bands are smeared by 0.1 eV, and their lifetimes, which would smooth peaks and dips, are left out.", "A reflectance is a flat surface's at normal incidence, and the colour is that of its mirror reflection in daylight. They and ε are means over polarisations. The film is free-standing and has that mean ε, and the sunlight is AM1.5G. The sphere is far smaller than the wavelength, and a value for a range is a mean over photon energy. The dip is the lowest clear local minimum from 390 to 750 nm, and its place is only rough.", "r²SCAN puts the filled d bands of Cu too high, so any transitions from them begin too low, in a true metal by some tenths of an eV. These are the figures of the magnetic order that is given, and can change much with that order. The plasma energy and colour can be far off if the moments are false.", "The lowest plasmon is taken as the first energy at which ε₁ rises through zero with an ε₂ under 2, or under 5 if that zero is sharp. The strongest peak of energy loss can lie far higher. Over 8 eV ε₁ often grazes zero, so the plasmon can be many eV wide, and another zero could have counted. Its energy hasn't been tested against measurement.", "The remaining notes are on the crystal's structure and ground state.", "r²SCAN can give a metal moments that are too large, or that the real one lacks, and can choose the wrong order."], "values": {"unscreened_plasma_energy_of_free_electrons_eV": 4.14, "lowest_plasmon_eV": 13.82, "interband_onset_eV": null, "reflectance_percent": {"450 nm": 38, "550 nm": 42, "633 nm": 49, "650 nm": 51}, "permittivity_at_633_nm": {"ε1": -2.2, "ε2": 12}, "dip_in_reflectance": {"wavelength_nm": 460, "reflectance_percent": 38}, "interband_ε2": {"0.5 eV": 58, "0.75 eV": 46, "1 eV": 26, "1.25 eV": 20, "1.5 eV": 18, "2 eV": 11, "3 eV": 12, "5 eV": 8.3}, "plasmonic_quality_−ε1/ε2_at_633_nm": 0.19, "colour_CIELAB": {"L*": 72, "a*": 4, "b*": 5, "C*": 6}, "sunlight_absorbed_by_an_opaque_piece_percent": 45, "daylight_through_a_10_nm_film_percent": 38, "absorption_of_a_small_sphere_in_water_um2_per_um3": {"400 to 700 nm": 20, "700 to 1350 nm": 7.3}, "mean_interband_ε2_from_800_to_2500_nm": 32}, "structure": {"cell": {"a": 6.579}, "sites": [["Sc", "4a", 0, 0, 0], ["Zr", "4b", 0.5, 0.5, 0.5], ["Cu", "4c", 0.25, 0.25, 0.25], ["Zn", "4d", 0.75, 0.75, 0.75]], "relaxed_in": "r²SCAN", "starting_structure": "a calculated one from the Alexandria database"}, "ground_state": {"method": "r²SCAN", "program": "dft", "energy_above_hull_meV_per_atom": 54, "magnetic_order": "ferromagnetic"}, "notes_on_the_results": {"notes": ["The mean ε₁ first rises through zero at 2.17 eV, but with an ε₂ of 11 that is too damped to count as a plasmon. The lowest zero that is sharp, or has little loss, is the plasmon at 13.82 eV.", "The mean ε₂ of the transitions between bands is already over 1 at 0.3 eV, the lowest energy that is looked at, so no onset is given. A clear window, in which it stays under 1 just above the plasmon, is looked for only where the plasmon lies under 5 eV.", "The absorption of a small sphere of it in water has no strong, clear peak between 0.5 and 5 eV, but rises to 54 μm² per μm³ by 5 eV. The sphere's plasmon needs ε₁ near −3.5 and a small ε₂."]}, "run_times": {"this_property": ["r²SCAN single point with independent-particle optics (4 atoms, 3,456 k-points, 60 bands, k·p interpolation between the k-points, spin-polarised): 93 s on 4 vCPUs (AMD EPYC)."]}}